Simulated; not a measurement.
{"formula": "YIr2PdB", "space_group": "P4/mmm", "property": "optical response and colour of a metal", "method": {"name": "r²SCAN", "program": "dft", "known_error": "In our tests on 21 metals, its reflectance near 633 nm missed the measured one by 4 percentage points in the median, but by 19 to 28 in copper, TiN and AuAl₂, and in an earlier test by 38 in VN."}, "notes": ["The spectrum is that of independent particles, without local fields or spin–orbit coupling. The free electrons' damping isn't calculated, but taken as 0.1 eV. The transitions between bands are smeared by 0.1 eV, and their lifetimes, which would smooth peaks and dips, are left out.", "A reflectance is a flat surface's at normal incidence, and the colour is that of its mirror reflection in daylight. They and ε are means over polarisations. The film is free-standing and has that mean ε, and the sunlight is AM1.5G. The sphere is far smaller than the wavelength, and a value for a range is a mean over photon energy.", "The lowest plasmon is taken as the first energy at which ε₁ rises through zero with an ε₂ under 2, or under 5 if that zero is sharp. The strongest peak of energy loss can lie far higher."], "values": {"unscreened_plasma_energy_of_free_electrons_eV": 2.62, "least_unscreened_plasma_energy_over_polarisations_eV": 2.36, "polarisation_of_plasmon_and_onset": "along c", "lowest_plasmon_eV": 7.45, "interband_onset_eV": null, "reflectance_percent": {"450 nm": 50, "550 nm": 53, "633 nm": 51, "650 nm": 50}, "permittivity_at_633_nm": {"ε1": 12, "ε2": 22}, "interband_ε2": {"0.5 eV": 21, "0.75 eV": 25, "1 eV": 31, "1.25 eV": 21, "1.5 eV": 19, "2 eV": 22, "3 eV": 18, "5 eV": 9.1}, "colour_CIELAB": {"L*": 77, "a*": -2, "b*": 2, "C*": 3}, "sunlight_absorbed_by_an_opaque_piece_percent": 49, "daylight_through_a_10_nm_film_percent": 19, "width_of_hyperbolic_range_eV": 0.0, "absorption_of_a_small_sphere_in_water_um2_per_um3": {"400 to 700 nm": 11, "700 to 1350 nm": 4.2}, "mean_interband_ε2_from_800_to_2500_nm": 24}, "structure": {"cell": {"a": 4.187, "c": 4.296}, "sites": [["Y", "1a", 0, 0, 0], ["Ir", "2e", 0, 0.5, 0.5], ["Pd", "1c", 0.5, 0.5, 0], ["B", "1d", 0.5, 0.5, 0.5]], "relaxed_in": "r²SCAN", "starting_structure": "a calculated one from the Alexandria database"}, "ground_state": {"method": "r²SCAN", "program": "dft", "energy_above_hull_meV_per_atom": 53, "magnetic_order": "none"}, "notes_on_the_results": {"notes": ["The free electrons' plasma energy is 2.62 eV (2.4 across c and 3.1 along c). The plasmon is given for light polarised along c, where the crystal conducts best. That polarisation's ε₁ first rises through zero at 0.56 eV, but with an ε₂ of 22 that is too damped to count as a plasmon. The lowest zero that is sharp, or has little loss, is the plasmon at 7.45 eV. By axis, the lowest plasmons are: none under 8 eV (a zero at 0.33 eV is too damped) across c and 7.45 eV (a zero at 0.56 eV is too damped) along c.", "Up to 8 eV, the mean ε₂ of the transitions between bands has local peaks of 34 at 0.9 eV and 24 at 2.2 eV. For light polarised along c, the ε₂ of the transitions between bands is already over 1 at 0.3 eV, the lowest energy that is looked at, so no onset is given. A clear window, in which it stays under 1 just above the plasmon, is looked for only where the plasmon lies under 5 eV.", "At 633 nm, depending on the polarisation, it reflects 48% across c and 55% along c, a contrast of 7 points.", "The absorption of a small sphere of it in water has no strong, clear peak between 0.5 and 5 eV, but rises to 43 μm² per μm³ by 5 eV. The sphere's plasmon needs ε₁ near −3.5 and a small ε₂.", "From 3.39 eV to 4.47 eV, ε₁ is negative for one polarisation and positive for another, and that is the widest of several such stretches. But to count as hyperbolic it has to be larger in size than ε₂ in both, and no such range is 0.05 eV wide. Within that stretch it comes nearest at 3.74 eV, where ε is −4.5 + 12i across c and 2.7 + 7.3i along c."]}, "run_times": {"this_property": ["r²SCAN single point with independent-particle optics (5 atoms, 768 k-points, 384-point k-mesh for the optics, 78 bands, k·p interpolation between the k-points): 41 s on 4 vCPUs (AMD EPYC)."]}}